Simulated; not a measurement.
{"formula": "Cr3B2", "space_group": "P4/mbm", "property": "electric field gradients and quadrupole couplings", "method": {"name": "r²SCAN", "program": "dft", "known_error": "In our tests on 74 crystals, none a known magnet or with a U, 83 quadrupole couplings lay typically 10% from the measured ones, but small ones can be far off, and in four salts with nearly degenerate d orbitals Fe's Mössbauer splittings were mostly 1.6 to 3 times too large."}, "notes": ["The gradients are for atoms at rest. Vzz is the tensor's principal value of largest size. A coupling is the size of eQVzz/h, for the isotope's tabulated quadrupole moment Q (Stone, IAEA, INDC(NDS)-0833, 2021). A site's number counts its element's sites in the structure's order.", "The remaining notes are on the crystal's structure and ground state.", "r²SCAN puts the magnetic metals Cr, Fe and Co too low in energy beside many of their compounds, so one that has been made can seem unstable, most of all where that element is among its competing phases.", "r²SCAN can give a metal moments that are too large, or that the real one lacks, and can choose the wrong order."], "caution": "Some of these results are doubtful; see the notes after them.", "structure": {"cell": {"a": 5.561, "c": 2.874}, "sites": [["Cr", "2a", 0, 0, 0], ["Cr", "4h", 0.1766, 0.6766, 0.5], ["B", "4g", 0.3853, 0.8853, 0]], "relaxed_in": "r²SCAN", "starting_structure": "a calculated one, made by putting other elements into a structure from the Materials Project or the Crystallography Open Database and relaxing it with the learned potential PET-OMat"}, "values": {"sites": {"Cr1": {"Vzz_1e21_V_per_m2": 3.35, "asymmetry": 0.28, "isotope": "53Cr", "quadrupole_coupling_size_MHz": 12.2, "highest_NQR_line_MHz": 6.16}, "Cr2": {"Vzz_1e21_V_per_m2": 0.78, "asymmetry": 0.89, "isotope": "53Cr", "quadrupole_coupling_size_MHz": 2.84, "highest_NQR_line_MHz": 1.6}, "B": {"Vzz_1e21_V_per_m2": 0.23, "asymmetry": 0.88, "Vzz_axis": "at 90° to its shortest bond (to B)", "isotope": "11B", "quadrupole_coupling_size_MHz": 0.227, "highest_NQR_line_MHz": 0.127}}}, "ground_state": {"method": "r²SCAN", "program": "dft", "energy_above_hull_meV_per_atom": 34, "magnetic_order": "ferrimagnetic"}, "notes_on_the_results": {"notes": ["By Löwdin's projections, B's p orbital along the axis of Vzz holds 0.87 electrons, and the two across it 0.90 each on average. These counts move charge from anions to cations, so they compare only between sites with like neighbours, and to about 0.03 electron. In our tests an imbalance of under 0.2 electron followed the gradient poorly.", "At Cr1 and Cr2, a coarser mesh of k-points may change the gradient by up to a quarter, or by 0.04 × 10²¹ V/m² where it is small.", "The gradients are those of the magnetic state, whose order, uneven filling of the orbitals or slight distortion can give a site a gradient or an asymmetry that the structure's symmetry forbids. Where it makes a site's atoms differ, the largest is given. Vzz runs from −0.21 to +0.23 at B, from +2.03 to +3.35 at Cr1 and from +0.24 to +0.78 at Cr2. An NQR line leaves out the hyperfine field of that order, which would split it.", "Where the asymmetry is near 1, Vzz's sign and axis say little.", "The remaining notes are on the crystal's structure and ground state.", "In its magnetic order, a distortion shifts atoms by up to 0.01 Å, which is averaged out in the structure that is given."]}, "run_times": {"this_property": ["r²SCAN single point with electric field gradients, 2 runs (20 atoms, spin-polarised): 2.6 min (1,008 k-points) and 3.0 min (500 k-points) on 16 vCPUs (AMD EPYC).", "r²SCAN single point (20 atoms, 500 k-points, spin-polarised): 2.4 min on 16 vCPUs (AMD EPYC).", "Together these used 2.2 vCPU-hours."]}}